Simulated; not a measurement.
{"formula": "Pb2CrTaO6", "space_group": "Fm-3m", "property": "effective masses", "method": {"name": "r²SCAN+U without spin–orbit coupling or phonons, as the bare bands' conductivity masses, averaged over each edge's carriers at 300 K", "program": "The DFT code and BoltzTraP2 26.3.1"}, "notes": ["The distance to the next band is the least at one k-point, among the states within 0.1 eV of the edge.", "The masses are averaged over magnetic domains.", "Spin–orbit coupling on its heavy atoms can change the masses markedly.", "The moments are held in their order, which a real crystal may have lost at 300 K. Another order, even of nearly the same energy, can halve or double a heavy mass.", "These masses can depend strongly on the U, and with the same U two codes differed by a quarter in one of our tests. Real carriers in such a crystal may hop as small polarons, which are left out.", "The remaining notes are on the crystal's structure and ground state.", "In our tests on oxides, the gap in r²SCAN with a U missed measured ones by 0.5 eV on average, and was about as often too wide as too narrow.", "With spin–orbit coupling a gap in r²SCAN+U is usually too narrow, so it needn't be nearer the real one than the gap without.", "r²SCAN+U can choose the wrong magnetic order, or give one to a crystal that really has none."], "caution": "Some of these results are doubtful; see the notes after them.", "values": {"electron_mass_mₑ": 0.32, "electron_density_of_states_mass_mₑ": 0.53, "effective_density_of_conduction_states_at_300_K_per_cm3": 9.8e+18, "distance_to_the_next_conduction_band_of_its_spin_eV": 0.01, "hole_mass_mₑ": 3.6, "hole_density_of_states_mass_mₑ": 5.7, "effective_density_of_valence_states_at_300_K_per_cm3": 3.4e+20, "distance_to_the_next_valence_band_of_its_spin_eV": 0.07}, "structure": {"cell": {"a": 7.946}, "sites": [["Pb", "8c", 0.25, 0.25, 0.25], ["Cr", "4a", 0, 0, 0], ["Ta", "4b", 0.5, 0.5, 0.5], ["O", "24e", 0.2503, 0, 0]], "relaxed_in": "r²SCAN+U (U = 1 eV on Cr)", "starting_structure": "a calculated one from the Alexandria database"}, "ground_state": {"method": "r²SCAN+U", "program": "dft", "energy_above_hull_meV_per_atom": 30, "magnetic_order": "antiferromagnetic"}, "notes_on_the_results": {"notes": ["The magnetic cell is twice as large as the crystal's primitive cell. That folds the bands, so the next band can be the same one, brought from another wavevector."], "on_the_method": {"known_error": "We have no test on magnets or on bands as narrow as its holes', whose masses depend strongly on the functional and the U, and whose real carriers often hop as small polarons."}}, "run_times": {"this_property": ["r²SCAN+U single point with band energies, 6 runs (20 atoms, 216 k-points, spin-polarised): from 17 s (bands at 173 k-points) to 58 s (bands at 320 k-points) on 16 vCPUs, summing to 3.7 min.", "BoltzTraP2, band interpolation and Boltzmann transport (20 atoms, 12 bands, 597 irreducible k-points): 16 s on 4 vCPUs (AMD EPYC).", "Together these used 61 vCPU-minutes."]}}